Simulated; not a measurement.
{"formula": "Na2Be4(B2O5)(BO3)2", "space_group": "P1", "property": "the band gap as a Kohn–Sham gap plus an explicit derivative discontinuity", "method": {"name": "the GLLB-SC potential, starting from the crystal as relaxed in r²SCAN", "program": "GPAW 26.7.0", "in_general": "Kuisma and colleagues' potential (2010) models exact exchange, and jumps when an electron is added. It runs self-consistently on the ground state's structure, in any antiferromagnetic order, without spin–orbit coupling. Against measured gaps (Tran and Blaha's list, 2017), at measured cells, ours err by 0.35 eV without bias for 29 common s–p semiconductors. They average 0.8 eV too high for 19 wide-gap insulators, and 0.9 too low for four copper(I) compounds. GPAW gives the levels and the discontinuity, and our own scripts find the band edges. Any check in JDFTx uses pseudopotentials from an atomic solver of our own, since it can't read GPAW's files."}, "values": {"band_gap_in_GLLB-SC_in_eV": null, "excess_of_the_least_direct_gap_over_the_band_gap_in_GLLB-SC_in_eV": null}, "structure": {"cell": {"a": 8.833, "b": 12.73, "c": 15.227, "alpha": 90, "beta": 89.98, "gamma": 69.61}, "sites": [["Na", "1a", 0, 0, 0], ["Na", "1a", 0.0038, 0.5012, 0.6624], ["Na", "1a", 0.0246, 0.4315, 0.2057], ["Na", "1a", 0.0282, 0.9516, 0.5334], ["Na", "1a", 0.1128, 0.5442, 0.9013], ["Na", "1a", 0.1223, 0.9852, 0.7621], ["Na", "1a", 0.1273, 0.4668, 0.4373], ["Na", "1a", 0.1839, 0.9072, 0.2991], ["Na", "1a", 0.475, 0.0304, 0.7975], ["Na", "1a", 0.5234, 0.485, 0.9381], ["Na", "1a", 0.5262, 0.9624, 0.2608], ["Na", "1a", 0.5279, 0.4134, 0.4033], ["Na", "1a", 0.623, 0.0028, 0.0396], ["Na", "1a", 0.6254, 0.513, 0.7014], ["Na", "1a", 0.6471, 0.96, 0.5085], ["Na", "1a", 0.6575, 0.4373, 0.1597], ["Be", "1a", 0.0341, 0.7934, 0.8874], ["Be", "1a", 0.0352, 0.264, 0.0613], ["Be", "1a", 0.0439, 0.2723, 0.5518], ["Be", "1a", 0.0623, 0.7396, 0.3931], ["Be", "1a", 0.0979, 0.1872, 0.8896], ["Be", "1a", 0.1036, 0.6871, 0.0554], ["Be", "1a", 0.1071, 0.1499, 0.3971], ["Be", "1a", 0.1124, 0.6582, 0.5622], ["Be", "1a", 0.2892, 0.2979, 0.8066], ["Be", "1a", 0.3009, 0.7772, 0.6369], ["Be", "1a", 0.3088, 0.2537, 0.3092], ["Be", "1a", 0.3149, 0.7701, 0.1462], ["Be", "1a", 0.3312, 0.1813, 0.6459], ["Be", "1a", 0.3337, 0.7, 0.809], ["Be", "1a", 0.3338, 0.1772, 0.1374], ["Be", "1a", 0.3586, 0.6506, 0.3028], ["Be", "1a", 0.5326, 0.2803, 0.0627], ["Be", "1a", 0.5395, 0.7896, 0.8976], ["Be", "1a", 0.5453, 0.253, 0.5557], ["Be", "1a", 0.5504, 0.7547, 0.39], ["Be", "1a", 0.5905, 0.1911, 0.8955], ["Be", "1a", 0.6067, 0.6686, 0.0521], ["Be", "1a", 0.6109, 0.6771, 0.5612], ["Be", "1a", 0.6182, 0.1462, 0.388], ["Be", "1a", 0.7911, 0.2928, 0.8114], ["Be", "1a", 0.8071, 0.7627, 0.1475], ["Be", "1a", 0.8076, 0.7856, 0.6382], ["Be", "1a", 0.8154, 0.2526, 0.3065], ["Be", "1a", 0.8282, 0.6971, 0.8055], ["Be", "1a", 0.8342, 0.1656, 0.1389], ["Be", "1a", 0.8356, 0.189, 0.6475], ["Be", "1a", 0.8544, 0.6542, 0.3127], ["B", "1a", 0.0611, 0.2392, 0.7244], ["B", "1a", 0.072, 0.725, 0.7249], ["B", "1a", 0.0782, 0.1944, 0.2259], ["B", "1a", 0.0829, 0.708, 0.2247], ["B", "1a", 0.3025, 0.2464, 0.9748], ["B", "1a", 0.3053, 0.4828, 0.0923], ["B", "1a", 0.3118, 0.7465, 0.9765], ["B", "1a", 0.3158, 0.9854, 0.9392], ["B", "1a", 0.3174, 0.4588, 0.2605], ["B", "1a", 0.3219, 0.9711, 0.1088], ["B", "1a", 0.3299, 0.9783, 0.6079], ["B", "1a", 0.3308, 0.2029, 0.4747], ["B", "1a", 0.3339, 0.7057, 0.4753], ["B", "1a", 0.3405, 0.9572, 0.4389], ["B", "1a", 0.3455, 0.4883, 0.7642], ["B", "1a", 0.3493, 0.4576, 0.5933], ["B", "1a", 0.5644, 0.7467, 0.7248], ["B", "1a", 0.5659, 0.2298, 0.7267], ["B", "1a", 0.5738, 0.2062, 0.2244], ["B", "1a", 0.5897, 0.6927, 0.2235], ["B", "1a", 0.8002, -0.0072, 0.8502], ["B", "1a", 0.8081, 0.2376, 0.9759], ["B", "1a", 0.8166, 0.7393, 0.9756], ["B", "1a", 0.8166, 0.4719, 0.5176], ["B", "1a", 0.8185, 0.2191, 0.4749], ["B", "1a", 0.8197, 0.9869, 0.682], ["B", "1a", 0.8203, 0.4553, 0.3519], ["B", "1a", 0.8259, 0.7197, 0.4742], ["B", "1a", 0.8353, 0.9627, 0.1821], ["B", "1a", 0.8403, 0.4889, 0.8478], ["B", "1a", 0.8436, 0.4695, 0.0161], ["B", "1a", 0.8674, 0.9475, 0.3512], ["O", "1a", 0.0045, 0.7116, 0.1469], ["O", "1a", 0.011, 0.177, 0.303], ["O", "1a", 0.0153, 0.6901, 0.302], ["O", "1a", 0.1875, 0.0192, 0.4155], ["O", "1a", 0.2017, 0.5281, 0.5681], ["O", "1a", 0.207, 0.255, 0.7239], ["O", "1a", 0.2096, 0.5592, 0.0358], ["O", "1a", 0.213, 0.7469, 0.7237], ["O", "1a", 0.2126, 0.0584, 0.8824], ["O", "1a", 0.2166, 0.2213, 0.225], ["O", "1a", 0.2191, 0.2618, 0.8975], ["O", "1a", 0.228, 0.2389, 0.0522], ["O", "1a", 0.2293, 0.7243, 0.2273], ["O", "1a", 0.23, 0.7574, 0.898], ["O", "1a", 0.2309, 0.7557, 0.0544], ["O", "1a", 0.2435, 0.7237, 0.5511], ["O", "1a", 0.244, 0.2238, 0.5513], ["O", "1a", 0.2465, 0.4749, 0.1771], ["O", "1a", 0.248, 0.2093, 0.3972], ["O", "1a", 0.2501, 0.9089, 0.6314], ["O", "1a", 0.2616, 0.4275, 0.7994], ["O", "1a", 0.2597, 0.9751, 0.0235], ["O", "1a", 0.2617, 0.6945, 0.3977], ["O", "1a", 0.2875, 0.3836, 0.3155], ["O", "1a", 0.307, 0.8949, 0.1667], ["O", "1a", 0.3531, 0.0534, 0.6643], ["O", "1a", 0.3835, 0.5667, 0.8118], ["O", "1a", 0.3952, 0.0453, 0.1312], ["O", "1a", 0.3954, 0.9694, 0.5231], ["O", "1a", 0.405, 0.4671, 0.6783], ["O", "1a", 0.408, 0.5202, 0.2862], ["O", "1a", 0.4456, 0.8858, 0.3818], ["O", "1a", 0.446, 0.3808, 0.5376], ["O", "1a", 0.4556, 0.412, 0.0695], ["O", "1a", 0.4638, 0.2333, 0.9766], ["O", "1a", 0.4673, 0.9207, 0.9149], ["O", "1a", 0.4752, 0.7231, 0.9738], ["O", "1a", 0.4836, 0.7498, 0.8022], ["O", "1a", 0.4881, 0.2237, 0.8043], ["O", "1a", 0.4902, 0.7023, 0.4764], ["O", "1a", 0.4906, 0.2167, 0.1474], ["O", "1a", 0.4958, 0.1791, 0.4753], ["O", "1a", 0.4993, 0.21, 0.6498], ["O", "1a", 0.5, 0.7202, 0.6492], ["O", "1a", 0.5066, 0.1834, 0.2998], ["O", "1a", 0.511, 0.6908, 0.1463], ["O", "1a", 0.5145, 0.6911, 0.302], ["O", "1a", 0.6921, 0.5385, 0.0362], ["O", "1a", 0.6962, 0.0611, 0.9089], ["O", "1a", 0.7063, 0.2532, 0.7264], ["O", "1a", 0.7098, 0.763, 0.7237], ["O", "1a", 0.7215, 0.2191, 0.2247], ["O", "1a", 0.719, 0.2582, 0.9005], ["O", "1a", 0.7242, 0.0171, 0.3835], ["O", "1a", 0.7269, 0.5504, 0.5747], ["O", "1a", 0.7318, 0.2397, 0.0546], ["O", "1a", 0.7349, 0.7502, 0.5494], ["O", "1a", 0.7359, 0.2242, 0.3968], ["O", "1a", 0.7365, 0.7452, 0.8977], ["O", "1a", 0.74, 0.222, 0.5525], ["O", "1a", 0.7407, 0.734, 0.0529], ["O", "1a", 0.743, 0.6965, 0.2239], ["O", "1a", 0.7449, -0.005, 0.7641], ["O", "1a", 0.7471, 0.7245, 0.3962], ["O", "1a", 0.7488, 0.8952, 0.164], ["O", "1a", 0.7517, 0.4604, 0.4355], ["O", "1a", 0.7586, 0.423, 0.8192], ["O", "1a", 0.7984, 0.3814, 0.2931], ["O", "1a", 0.8108, 0.9083, 0.6243], ["O", "1a", 0.8478, 0.039, 0.1225], ["O", "1a", 0.8659, 0.5661, 0.7936], ["O", "1a", 0.8998, 0.0571, 0.6614], ["O", "1a", 0.9064, 0.4774, 0.9326], ["O", "1a", 0.9051, 0.523, 0.3309], ["O", "1a", 0.9106, 0.9553, 0.2635], ["O", "1a", 0.9318, 0.3926, 0.075], ["O", "1a", 0.9519, 0.9243, 0.8726], ["O", "1a", 0.9696, 0.404, 0.5377], ["O", "1a", 0.9725, 0.7395, 0.9744], ["O", "1a", 0.9726, 0.2123, 0.9746], ["O", "1a", 0.9776, 0.2083, 0.4747], ["O", "1a", 0.9795, 0.8718, 0.4022], ["O", "1a", 0.9842, 0.2376, 0.6468], ["O", "1a", 0.9893, 0.2248, 0.8015], ["O", "1a", 0.9919, 0.685, 0.4757], ["O", "1a", 0.9972, 0.724, 0.8036], ["O", "1a", 1.0019, 0.7033, 0.6499], ["O", "1a", 1.003, 0.1926, 0.1473]], "relaxed_in": "r²SCAN", "starting_structure": "a measured one from the Crystallography Open Database"}, "notes_on_the_results": {"notes": ["Band gap in GLLB-SC, by GPAW, on the structure that r²SCAN gave: not settled, since the electrons did not reach self-consistency."]}, "run_times": {"this_calculation": ["GPAW, GLLB-SC ground state and band-edge search, with its SCF unconverged (168 atoms, 8 k-points): 14 h on 32 vCPUs (AMD EPYC)."]}}